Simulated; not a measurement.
{"formula": "CuNbO3", "space_group": "P2_1/c", "property": "point defect", "of": {"defect": "Mg on Cu's site"}, "method": {"name": "HSE06 supercell at one k-point, with the atoms held where r²SCAN left them after a search in PBEsol, and corrected for its size", "program": "VASP 6.6.1, with our DFT code for the band gap and the permittivities, and pydefect 0.10.1 for the correction"}, "notes": ["Charges from +1 to −1 were calculated, in a supercell of 80 atoms whose images lie 10.2 Å apart. There, at one mean-value k-point, away from Γ, VASP relaxed eleven defect structures with PBEsol, and then, with r²SCAN, the best at each charge that the defect held. A relaxation stops, often at its first step in the second functional, once it is predicted to gain under 4 meV more in the first or 8 meV in the second, and that gain is counted. One that runs out of steps may have up to 50 meV left. The size correction (after Kumagai and Oba) uses a static permittivity of 35 to 54 by axis. Of two sites it is on the one that is lowest at a charge of +1, by 0.00 eV in PBEsol. Its other charges were started only there, and on another site its levels may differ.", "Only the nearest neighbours are listed, so longer bonds may be left out.", "A shallow level's depth isn't the hybrid's own, since the model takes its mass and permittivity from the study in r²SCAN.", "The remaining notes are on the crystal's structure and ground state.", "A real form can lie above another if it is made at high pressure or temperature. DFT can also misrank two forms, as r²SCAN puts rutile above anatase, and hcp Co above bcc.", "r²SCAN binds monovalent Cu in oxides too weakly against divalent Cu and the metal, by about 0.1 eV for each Cu atom in our test against measurement. So it makes Cu₂O unstable against CuO and Cu, though the real one is stable.", "r²SCAN puts Cu's and Ag's filled d levels too high, so such a compound's gap is typically 0.8 to 1.5 eV too narrow, and can close."], "caution": "Some of these results are doubtful; see the notes after them.", "structure": {"cell": {"a": 5.65, "b": 5.115, "c": 7.685, "beta": 95.35}, "sites": [["Cu", "4e", 0.2403, 0.2303, 0.0025], ["Nb", "4e", 0.2584, 0.732, 0.2815], ["O", "4e", 0.0527, 0.0646, 0.8079], ["O", "4e", 0.247, 0.6215, 0.0056], ["O", "4e", 0.437, 0.0549, 0.1917]], "relaxed_in": "r²SCAN", "starting_structure": "a measured one from the Crystallography Open Database"}, "values": {"host_band_gap_eV": 1.82, "stable_charges": [1, 0], "further_charges_may_be_stable": true, "transition_levels": [{"charges": "+1/0", "above_valence_band_eV": 1.82, "below_conduction_band_eV": 0.0, "kind": "shallow donor"}]}, "ground_state": {"method": "r²SCAN", "program": "our DFT code", "energy_above_hull_meV_per_atom": 73, "magnetic_order": "none"}, "notes_on_the_results": {"notes": ["VASP then ran HSE06 on two of the defect's structures and on the perfect cell, with the atoms held. Those are the states that were stable in r²SCAN or might become so, and the hybrid hasn't tested any other charge. The valence-band top is the perfect cell's highest level, moved by r²SCAN's step from its k-point to the true top, and the gap of 1.8 eV is HSE06's by our DFT code.", "As the Fermi level rises through the gap, the defect's charge goes from +1 to 0. (+1/0) is shallow: no deeper state of its electron was found, and a hydrogen-like model with a calculated band mass of 1.3 free-electron masses binds it by under 0.01 eV. No negative state was found to be stable in the gap.", "Counting from the valence-band top, the study from r²SCAN's energies, in the same gap, has (+1/0) shallow, under 0.01 eV from the conduction-band bottom by a hydrogen-like model.", "At a charge of +1, it has 6 O at 2.00 to 2.18 Å, where Cu had 3 O at 1.94 to 2.00 Å, and lies 0.7 Å off the site.", "In HSE06 some of the charge is in a band at a charge of 0, so that state is left out.", "At a charge of −1 the extra electrons spread widely from each of the search's usual starting structures that settled in PBEsol, whose conduction band lies too low. So four distorted starting structures were relaxed again at a k-point where that band lies 0.22 eV higher. None gave a settled structure with those electrons localised in the gap. A DX centre isn't ruled out.", "These further numbers aren't settled. A state at a charge of 0 isn't counted, since some of the charge is in a band. If it is counted, then by HSE06's own states, at +1 and 0, (+1/0) lies 0.15 eV below the conduction-band bottom. The energy of so spread an electron depends on the cell. At its one k-point, the perfect crystal's lowest empty level lies 0.08 eV above the conduction-band bottom, and the electron gains up to 0.15 eV by exchange with itself.", "The remaining notes are on the crystal's structure and ground state.", "The crystal's relaxation began in space group Pc with 20 atoms in the primitive cell, and ended within 0.03 Å of the higher symmetry of space group P2_1/c.", "Another structure of this formula, a measured one (COD 1530352) in space group C2/m, lies 41 meV per atom below the crystal."], "on_the_method": {"known_error": "Twenty donors' levels were 0.13 eV from measured ones on average, but the eight deeper than 0.1 eV were 0.3 off and the worst 1.2."}}, "run_times": {"this_property": ["Our DFT code, r²SCAN single point (20 atoms, 48 k-points): 16 s on 4 vCPUs (Intel Xeon).", "Our DFT code, r²SCAN single point (20 atoms, 168 k-points): 8 s on 16 vCPUs (AMD EPYC).", "Our DFT code, HSE06 single point with band energies (20 atoms, 72 k-points, bands at 4 k-points): 2.9 min on 16 vCPUs (Intel Xeon).", "Our DFT code, r²SCAN single point with band energies (20 atoms, 80 k-points, bands at 4 k-points): 19 s on 4 vCPUs (Intel Xeon).", "Our DFT code, r²SCAN DFPT Γ-point phonons, permittivity and Born charges with their ground state (20 atoms, 96 k-points, further k-points of its own for the field's response): 1.9 min on 16 vCPUs (AMD EPYC).", "pydefect, finite-size charge corrections, 14 runs: 2 to 3 s each on 4 vCPUs, summing to 35 s.", "Its runs, timed or not, include those on the perfect crystal, and the semilocal search for the defect's structures."]}}